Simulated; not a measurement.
{"formula": "ZnS", "space_group": "P3m1", "property": "band gap under pressure", "method": {"name": "r²SCAN, from cells of slightly less and more volume with the shape and atoms relaxed, at 0 K", "program": "dft", "known_error": "In our tests of r²SCAN on nine mostly stiff crystals without moments, the gap's dE/d ln V was on average 1.0 eV from the measured one and its dE/dP 7 meV per GPa, though a soft crystal's error per GPa can be many times that."}, "notes": ["The remaining notes are on the crystal's structure and ground state.", "The gap in r²SCAN is typically 20 to 30% too narrow, by our tests."], "structure": {"cell": {"a": 3.81, "c": 56.044}, "sites": [["Zn", "1a", 0, 0, 0], ["Zn", "1a", 0, 0, 0.1112], ["Zn", "1a", 0, 0, 0.2778], ["Zn", "1a", 0, 0, 0.4443], ["Zn", "1a", 0, 0, 0.5556], ["Zn", "1a", 0, 0, 0.7778], ["Zn", "1b", "1/3", "2/3", 0.0556], ["Zn", "1b", "1/3", "2/3", 0.2222], ["Zn", "1b", "1/3", "2/3", 0.3888], ["Zn", "1b", "1/3", "2/3", 0.6111], ["Zn", "1b", "1/3", "2/3", 0.7223], ["Zn", "1b", "1/3", "2/3", 0.8889], ["Zn", "1c", "2/3", "1/3", 0.1667], ["Zn", "1c", "2/3", "1/3", 0.3333], ["Zn", "1c", "2/3", "1/3", 0.4999], ["Zn", "1c", "2/3", "1/3", 0.6667], ["Zn", "1c", "2/3", "1/3", 0.8333], ["Zn", "1c", "2/3", "1/3", 0.9445], ["S", "1a", 0, 0, 0.0416], ["S", "1a", 0, 0, 0.1528], ["S", "1a", 0, 0, 0.3194], ["S", "1a", 0, 0, 0.486], ["S", "1a", 0, 0, 0.5972], ["S", "1a", 0, 0, 0.8194], ["S", "1b", "1/3", "2/3", 0.0973], ["S", "1b", "1/3", "2/3", 0.2639], ["S", "1b", "1/3", "2/3", 0.4305], ["S", "1b", "1/3", "2/3", 0.6527], ["S", "1b", "1/3", "2/3", 0.7639], ["S", "1b", "1/3", "2/3", 0.9306], ["S", "1c", "2/3", "1/3", 0.2084], ["S", "1c", "2/3", "1/3", 0.3749], ["S", "1c", "2/3", "1/3", 0.5416], ["S", "1c", "2/3", "1/3", 0.7084], ["S", "1c", "2/3", "1/3", 0.8749], ["S", "1c", "2/3", "1/3", 0.9861]], "relaxed_in": "r²SCAN", "starting_structure": "a calculated one from the Materials Project"}, "values": {"gap_slope_with_pressure_meV_per_GPa": 58.7, "gap_slope_with_log_volume_eV": -4.61, "least_direct_gap_slope_with_log_volume_eV": -4.61, "hydrostatic_bulk_modulus_GPa": 78.6}, "measured": ["Measured on ZnS (phase not stated): bulk modulus 76.3 GPa.", "Measured on ZnS (sphalerite, F-43m): bulk modulus 75.2 GPa.", "Measured on ZnS (sphalerite, F-43m): bulk modulus 77.1 GPa (298 K, adiabatic, from single-crystal constants).", "Measured on ZnS (phase not stated): pressure slope of the gap 64 meV/GPa (linear coefficient).", "Measured on ZnS (phase not stated): pressure slope of the gap 64 meV/GPa."], "ground_state": {"method": "r²SCAN", "program": "dft", "energy_above_hull_meV_per_atom": 0, "band_gap_eV": 2.72, "magnetic_order": "none"}, "notes_on_the_results": {"notes": ["With 2% less and more volume (steps of 0.02 in ln V), and the shape and atoms relaxed, the pressure changes by +1.64 and −1.50 GPa, which is a bulk modulus of 78.6 GPa. Each 1% of volume changes a by 0.34% and c by 0.32%.", "The r²SCAN gap changes by +93 meV when squeezed and by −92 meV when stretched, so dE/d ln V is −4.61 eV and dE/dP is 58.7 meV per GPa.", "The gap stays direct, so the least direct gap has nearly the same slope."]}, "run_times": {"this_property": ["r²SCAN relaxation in a fixed cell, 5 runs (36 atoms, 100 k-points): from 16 s (2 steps) to 58 s (4 steps) on 16 vCPUs, summing to 2.5 min.", "r²SCAN single point with band energies, 3 runs (36 atoms, 36 k-points, bands at 19 k-points): 19 to 43 s each on 16 vCPUs (Intel Xeon), summing to 89 s.", "Together these used 63 vCPU-minutes."]}}